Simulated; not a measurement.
{"formula": "Cs2Rb3TlF6", "space_group": "C2/m", "property": "effective masses", "method": {"name": "r²SCAN without spin–orbit coupling or phonons, as the bare bands' conductivity masses, averaged over each edge's carriers at 300 K", "program": "The DFT code and BoltzTraP2 26.3.1"}, "notes": ["A carrier's mass is the harmonic mean over directions.", "The distance to the next band is the least at one k-point, among the states within 0.1 eV of the edge.", "Spin–orbit coupling on its heavy atoms can change the masses markedly.", "Values are capped at 50 mₑ. A heavier mass is only rough, and the interpolation's noise can make it far too light.", "Coordinates of k are in the reciprocal axes of the conventional cell.", "The remaining notes are on the crystal's structure and ground state.", "Without spin–orbit coupling, the gap in r²SCAN of a halide of Tl or Pb is typically about 10% too narrow.", "With spin–orbit coupling a gap in r²SCAN is usually too narrow, so it needn't be nearer the real one than the gap without."], "caution": "Some of these results are doubtful; see the notes after them.", "structure": {"cell": {"a": 17.725, "b": 4.062, "c": 8.153, "beta": 103.26}, "sites": [["Cs", "4i", 0.3342, 0, 0.1699], ["Rb", "2a", 0, 0, 0], ["Rb", "4i", 0.3347, 0, 0.6644], ["Tl", "2c", 0, 0, 0.5], ["F", "4i", 0.1614, 0, 0.0941], ["F", "4i", 0.1638, 0, 0.5693], ["F", "4i", 0.4964, 0, 0.7448]], "relaxed_in": "r²SCAN", "starting_structure": "a calculated one from the Alexandria database"}, "values": {"electron_mass_mₑ": 1.2, "electron_masses_by_direction_mₑ": {"along b": 0.43, "at 4° from the normal to the ab plane": 6.6, "at 4° from a": 18}, "electron_density_of_states_mass_mₑ": 4.2, "effective_density_of_conduction_states_at_300_K_per_cm3": 2.2e+20, "conduction_bottom_at": "zone-boundary point k = (0, 0, 0.5)", "distance_to_the_next_conduction_band_eV": 0.57, "hole_mass_mₑ": 6.3, "hole_masses_by_direction_mₑ": {"along b": 2.5, "at 2° from c": 16, "at 2° from the normal to the bc plane": "over 50"}, "hole_density_of_states_mass_mₑ": 7.3, "effective_density_of_valence_states_at_300_K_per_cm3": 4.9e+20, "valence_top_at": "zone-boundary point k = (0.5, 0.5, −0.5)", "distance_to_the_next_valence_band_eV": 0.86}, "ground_state": {"method": "r²SCAN", "program": "dft", "energy_above_hull_meV_per_atom": 20, "magnetic_order": "none"}, "notes_on_the_results": {"notes": ["Holes, whose edge lies at the zone-boundary point k = (0.5, 0.5, −0.5): 2.49 mₑ along b, 15.7 at 2° from c and 140 at 2° from the normal to the bc plane, with a harmonic mean of 6.35. Their density-of-states mass, with all bands and valleys, is 7.27 mₑ. At the edge's own wavevector, the next band lies 1.09 eV lower. Among the states within 0.1 eV of the edge, that vertical distance falls to about 0.86 eV."], "on_the_method": {"known_error": "We have no test on bands as narrow as its holes', whose masses depend strongly on the functional, and whose real carriers often hop as small polarons."}}, "run_times": {"this_property": ["r²SCAN single point with band energies, 5 runs (12 atoms, 36 k-points): from 12 s (bands at 320 k-points) to 15 s (bands at 265 k-points) on 16 vCPUs (Intel Xeon), summing to 70 s.", "r²SCAN single point with band energies (12 atoms, 36 k-points, bands at 1 k-point): 8 s on 4 vCPUs (Intel Xeon).", "BoltzTraP2, band interpolation and Boltzmann transport (12 atoms, 2 bands, 570 irreducible k-points): 4 s on 4 vCPUs (Intel Xeon).", "Together these used 19 vCPU-minutes."]}}